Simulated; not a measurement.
{"material": "amorphous Ag₅Se₇₀Te₂₅", "nominal_atomic_percent": {"Ag": 5.0, "Se": 70.0, "Te": 25.0}, "how_its_cells_were_made": "The learned potential PET-MAD-S 1.6 cooled 6 melts of about 100 atoms (starting temperature 700 to 800 K) at 5.5 to 6 K/ps, under 1 GPa and with its pressure corrected to DFT's, to 45% of their starting temperature, and then to 300 K in a few ps. VASP, in r²SCAN+rVV10 without spin, then relaxed each glass's atoms and volume at 0 K. The melts were cooled under a load, which was chosen to bring six trial glasses near their measured densities. So fast a quench leaves more disorder than a real glass has, and the composition may really crystallise or unmix.", "cell": "Number 4 of 5. One cell's values scatter about the glass's.", "atoms_in_the_cell": {"Ag": 4, "Se": 69, "Te": 25}, "structure": {"method": "A learned potential's quench, last relaxed in r²SCAN+rVV10 by our DFT code.", "cubic_cell_side_angstrom": 14.474, "positions_angstrom": {"Ag": [[2.72, 12.55, 2.76], [13.8, 9.8, 4.36], [9.45, 9.73, 12.04], [12.59, 0.14, 12.35]], "Se": [[6.35, 8.92, 9.1], [2.88, 6.22, 9.14], [7.65, 7.68, 11.76], [10.81, 1.78, 9.52], [13.03, 11.12, 10.9], [7.87, 2.85, 14.44], [10.9, 2.57, 3.69], [5.05, 11.44, 14.45], [0.89, 6.53, 13.77], [11.57, 6.45, 4.83], [4.91, 9.13, 14.27], [2.98, 13.23, 6.48], [6.59, 2.65, 9.63], [2.43, 8.54, 8.98], [7.32, 11.38, 11.78], [4.56, 0.63, 4.32], [13.48, 5.66, 12.66], [4.59, 13.56, 10.01], [13.87, 8.4, 2.13], [9.31, 2.48, 7.82], [1.62, 9.53, 12.25], [14.28, 12.64, 12.12], [13.5, 13.49, 2.93], [1.63, 9.99, 0.05], [6.7, 4.83, 6.93], [8.8, 11.65, 1.56], [1.68, 12.01, 7.96], [2.29, 13.54, 10.81], [2.68, 12.1, 0.16], [1.25, 5.09, 1.09], [7.09, 11.08, 6.04], [2.21, 0.29, 12.79], [5.11, 0.61, 14.47], [5.33, 13.15, 3.14], [5.46, 7.72, 5.01], [2.59, 2.8, 9.91], [12.75, 11.98, 6.8], [7.21, 0.88, 1.06], [9.98, 5.14, 10.09], [1.15, 1.64, 6.33], [3.9, 2.36, 1.01], [10.65, 13.91, 9.01], [10.07, 12.87, 4.43], [11.68, 13.88, 5.75], [9.21, 2.14, 12.67], [13.23, 2.95, 4.01], [10.51, 4.02, 6.62], [13.62, 2.15, 10.82], [0.61, 12.1, 4.09], [13.61, 2.8, 6.38], [5.97, 7.06, 2.72], [2.88, 3.33, 6.38], [2.49, 4.73, 4.56], [12.3, 11.07, 0.38], [10.42, 12.49, 0.09], [7.98, 13.17, 5.68], [1.16, 6.41, 5.67], [10.37, 6.09, 8.0], [14.05, 13.09, 8.4], [11.67, 6.33, 14.06], [9.12, 9.26, 4.34], [13.93, 8.5, 7.45], [11.78, 4.96, 1.46], [3.66, 9.21, 7.11], [5.38, 5.77, 14.2], [14.17, 13.86, 0.69], [13.61, 7.48, 9.59], [10.36, 8.96, 9.57], [8.05, 13.64, 12.0]], "Te": [[2.05, 8.71, 5.05], [4.42, 5.75, 11.82], [6.56, 3.5, 4.67], [2.46, 1.26, 2.81], [8.41, 9.2, 0.63], [0.06, 1.99, 0.74], [5.05, 10.84, 4.23], [11.53, 2.08, 14.02], [13.76, 6.09, 2.91], [1.12, 2.64, 12.25], [10.02, 7.83, 2.51], [4.75, 2.73, 11.32], [10.48, 12.99, 11.38], [11.75, 8.71, 5.96], [7.43, 5.32, 10.37], [6.99, 11.28, 9.15], [12.12, 9.55, 12.84], [7.93, 6.3, 13.87], [7.68, 7.11, 6.18], [4.66, 0.31, 7.82], [7.83, 5.41, 3.11], [0.43, 5.29, 9.46], [9.76, 10.93, 8.21], [10.76, 0.72, 1.88], [4.2, 8.94, 11.8]]}}, "density": {"method": "The volume that VASP's r²SCAN+rVV10 gave after the learned potential's quench.", "known_error": "It was about 4% under the measured density in 32 chalcogenide glasses and films.", "g_per_cm3": 4.97}, "thermal_conductivity": {"method": "Calculated by the harmonic theory of Allen and Feldman, in r²SCAN+rVV10 without spin, by our plane-wave PAW DFT code. That relaxed the cell's atoms again at its volume, to 0.003 eV/Å, and found its force constants by perturbation theory, at 420 eV and Γ. They were interpolated to 4×4×4 wavevectors. The long-ranged forces of the Born charges are left out in this cell, where the filled and empty levels at that k-point, which may be a defect's, lie within 0.5 eV, and the levels there are smeared by 0.05 eV. A mode's diffusivity sums its couplings to the others by the heat flux, and we gave that sum's delta function a Gaussian's standard deviation of 0.32 meV, which is four spacings of the lower half of the modes. The modes have Bose–Einstein statistics, and the structure is frozen at every temperature. Anharmonicity, the long free paths of sound waves, any electrons' heat and a film's interfaces are left out.", "known_error": "It usually reads low, and it failed its check on changes. For about 35 chalcogenide glasses and films at room temperature, it gave a median of about 0.75 of the measured value, and 0.6 to 1.15 for eight in ten. Most bulk selenides read about 0.7, as did Ge₂Sb₂Te₅, the best-measured film, while one laboratory's films and two Te-rich glasses mostly read high. It followed the changes among bulk Ge–Ga–Se glasses, but among like tellurides it did worse than assuming none. Other temperatures are unchecked, and many such glasses soften or crystallise below 600 K.", "at_300_k_w_per_m_k": 0.134, "along_x_y_and_z_at_300_k_w_per_m_k": [0.137, 0.122, 0.143], "by_temperature_w_per_m_k": {"100 K": 0.126, "150 K": 0.131, "200 K": 0.133, "250 K": 0.134, "300 K": 0.134, "400 K": 0.135, "500 K": 0.135, "600 K": 0.135}}, "notes_on_the_results": {"remarks": ["One melt gave no relaxation. The relaxation stalled."]}, "run_times": ["r²SCAN+rVV10 relaxation, perturbation theory and Allen–Feldman sums in our DFT code (98 atoms): 3,681 s on 16 vCPUs (AMD EPYC)."]}